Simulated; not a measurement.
{"formula": "FeTiO3", "space_group": "P1", "property": "a calculation that gave no result", "of": "a U for most anions' p and metals' d shells, and the gap", "method": {"name": "ACBN0, starting from the crystal as relaxed in r²SCAN+U (U = 2.5 eV on Fe and 1.4 eV on Ti)", "program": "Octopus 16.4", "in_general": "ACBN0 gives most anions' p shells and most metals' filled or filling d shells a U, from their Hartree–Fock energy, self-consistently in PBEsol without spin–orbit coupling. Its orbitals aren't orthogonalised, which can change gaps by 1 eV. A magnet starts from its ground state's order, and its orbitals' states aren't searched. On 67 crystals, four magnetic, our tests missed measured gaps by 0.5 eV on average, and by up to 2.4. Our own scripts read the gaps from them."}, "notes": ["Its times may leave out other runs that it had begun."], "structure": {"cell": {"a": 5.078, "b": 5.108, "c": 5.515, "alpha": 116.76, "beta": 90.01, "gamma": 119.75}, "sites": [["Fe", "1a", 0, 0, 0], ["Fe", "1a", 0.2949, 0.5789, 0.8706], ["Ti", "1a", 0.501, 0.9979, 0.497], ["Ti", "1a", 0.7912, 0.5811, 0.374], ["O", "1a", 0.0818, 0.7764, 0.1919], ["O", "1a", 0.2027, 0.8017, 0.6663], ["O", "1a", 0.426, 0.5145, 0.2059], ["O", "1a", 0.585, 0.4562, 0.6677], ["O", "1a", 0.6946, 0.1242, 0.2058], ["O", "1a", 0.8633, 0.0686, 0.6753]], "relaxed_in": "r²SCAN+U (U = 2.5 eV on Fe and 1.4 eV on Ti)", "starting_structure": "a measured one from the Crystallography Open Database"}, "notes_on_the_results": {"notes": ["With ACBN0's U's the electrons did not reach self-consistency."]}, "run_times": {"this_calculation": ["Octopus, PBEsol ACBN0 self-consistent DFT+U ground state, with its SCF unconverged (20 atoms, 32 k-points, 30×34×52 real-space grid, spin-polarised): 3.4 h on 32 vCPUs (Intel Xeon)."]}}